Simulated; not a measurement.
{"step": "AlFI2* → AlFI* + I*", "face": "NiAl(110)", "about": "Part of a network of reactions for the thermal atomic layer deposition of NiAl on itself. The slab was cut from the crystal at rev-vdW-DF2's lattice (a = 2.881 Å), and is 6.2 Å thick, with its lowest 50% of atoms held and Al and Ni outermost. In rev-vdW-DF2 it had the lowest surface energy of 8 endings of 5 low-index faces that aren't polar, each in its smallest cell, at chemical potentials midway between those of the film's equilibria with its two neighbouring solids. In rev-vdW-DF2's tests of this slab with Cl, CO and an adatom, a finer k-mesh than the energies' moved an energy of adsorption by up to 0.02 eV (1.2%), a wider cell (where the site was the same) by 0.01 eV (1.1%), and more held layers by 0.04 eV (2.9%), where the percentages are of those energies' mean size.", "method": "Plane-wave PAW DFT in our DFT code. rev-vdW-DF2 made the structures and vibrations, from starts that learned potentials proposed, and r²SCAN+rVV10, optB88-vdW and RPBE are single points on those structures. optB88-vdW is close kin to rev-vdW-DF2, so their agreement shows little, and RPBE has no dispersion, so it binds large fragments too weakly. A star marks what is adsorbed. Each fragment is alone in its cell on a clean face, where a film that grows is crowded and rough. Energies are electronic, with no zero-point energy unless they say so. The slab is Al32Ni32, with its lowest 32 atoms held, in a cell of 0.94 nm² by 22.5 Å, with a dipole correction. Its k-mesh is 2×2 shifted for structures and 3×3 for energies, which are extrapolated from a Gaussian smearing of 0.2 eV. Each energy had a search for lower electronic states. rev-vdW-DF2's also tested for a magnet, and the other methods have spin only where it found one. Wavenumbers are with the slab held still, so by the reduced mass the stretch of a bond to one of its atoms is too low, by up to about half where that atom is much the lighter. Reactants and products are each at their lowest found, and apart, from runs that aren't among those timed here. Free molecules and solids were relaxed in rev-vdW-DF2 too, in cells and meshes of their own, and each method has one cutoff for them and the slab. Atoms count as bonded within 1.22 times the sum of their covalent radii plus 0.1 Å, and hollows of different stacking aren't told apart.", "search": "The learned potential PET-MAD began 18 scans and 40 guesses with the bonds half made, and refined the lowest, which it also tried at 24 other places. Another learned potential climbed from 32 copies of the lowest tops. DFT tried 3 of the lowest paths, and a lower one may exist. Moves between sites and conformers are taken to be faster than the step. One calculator jumped between all these structures, which is the likely cause of any warning on its trajectory's energy.", "known_errors": ["Against 15 barriers of small molecules on Ru, Rh, Ir and NiAl, derived from measurements (three are those of functionals that match molecular beams, one of them RPBE), the mean absolute error was 0.41 eV (46% of the mean size) in rev-vdW-DF2, 0.50 (55%) in r²SCAN+rVV10, 0.35 (39%) in optB88-vdW and 0.16 (18%) in RPBE. On average rev-vdW-DF2 put the 7 from the gas 0.56 eV (77%) too low, the 5 splittings on the surface 0.29 eV (31%) too low and the 3 recombinations 0.28 eV (22%) too high. In rev-vdW-DF2, 29 differences between them of over 0.2 eV (0.87 on average) were 58% off, and 86% had the right sign. So rev-vdW-DF2 missed our pass mark (0.2 eV and 25%, with differences under 50% off and 85% right in sign). RPBE met it. Trends between faces are barely tested. No measured case had a halogen, a precursor or a large ligand, or was on Mo or a silicide.", "In all 26 whole reactions that were checked against tabulated enthalpies (of metal halides, carbonyls and RuO₄), all four methods put the way from the gaseous precursor to the film too far uphill, by a mean 1.6 to 1.9 eV a molecule (47% to 57% of the mean size). Their spread doesn't show this error, and how it's shared among the steps is unknown.", "A random 162 steps were searched again on PET-MAD alone, about three times as hard and from another seed. In rev-vdW-DF2 its top was over 0.1 eV lower (about 14% of a typical barrier) in 24, and that much higher in 11. Only 10 of the lower ones were converged saddles that lead to the products, and those were at most 0.5 eV lower.", "As a test of the program alone, VASP made r²SCAN+rVV10 single points on the same structures for 1099 steps of smaller fragments without spin. Its barriers differed from our DFT code's by a mean 0.004 eV (0.6% of their mean size), and by at most 0.03."], "outcome": "The top is a saddle that was converged on DFT's forces, with a negative curvature along its mode. DFT relaxations from its two sides gave the structures before and after it. Those could stop at 0.05 eV/Å, so either may be a shelf and no true minimum. The Al–I distance is already 3.38 Å in the minimum before this saddle, as such a bond is stretched in the reactant too.", "top_above_the_reactants_eV": {"rev-vdW-DF2": 0.14, "r²SCAN+rVV10": 0.22, "optB88-vdW": 0.1, "RPBE": 0.08, "range": "0.14 eV, 104% of their mean size (0.12 eV without RPBE)"}, "top_above_the_free_molecule_eV": {"rev-vdW-DF2": -2.03, "r²SCAN+rVV10": -2.32, "optB88-vdW": -2.03, "RPBE": -0.97, "range": "1.35 eV, 73% of their mean size (0.29 eV without RPBE)", "signs": "agree"}, "reaction_energy_eV": {"rev-vdW-DF2": -0.06, "r²SCAN+rVV10": -0.07, "optB88-vdW": -0.06, "RPBE": -0.14, "range": "0.08 eV, of values near zero (0.01 eV without RPBE)", "signs": "agree"}, "rates": {"about": "By transition-state theory, at kT/h over the highest in free energy of the top and the two sides, with no tunnelling, diffusion or count of equivalent paths. Where two fragments meet, a constant is per site, and is to be multiplied by both coverages. The adsorbate's atoms vibrate harmonically on a rigid slab, with imaginary modes and those under 50 cm⁻¹ raised to that, which understates the entropy of what is loosely bound.", "°C": [200, 300, 400], "forward": {"rev-vdW-DF2_zero_point_change_to_the_top_eV": 0.0, "rev-vdW-DF2_prefactor_over_the_top_at_300_°C_per_s": "1.9e+12", "log10_rate_constant_per_s": {"rev-vdW-DF2": [10.8, 11.1, 11.3], "r²SCAN+rVV10": [10.0, 10.4, 10.7], "optB88-vdW": [11.3, 11.4, 11.6], "RPBE": [11.4, 11.6, 11.7], "range": [1.4, 1.2, 1.0], "range_without_RPBE": [1.3, 1.0, 0.9]}}, "backward": {"rev-vdW-DF2_zero_point_change_to_the_top_eV": 0.0, "rev-vdW-DF2_prefactor_over_the_top_at_300_°C_per_s": "1.6e+12", "log10_rate_constant_per_s": {"rev-vdW-DF2": [10.0, 10.4, 10.7], "r²SCAN+rVV10": [9.3, 9.8, 10.1], "optB88-vdW": [10.6, 10.8, 11.1], "RPBE": [9.9, 10.3, 10.6], "range": [1.3, 1.0, 1.0], "range_without_RPBE": [1.3, 1.0, 1.0]}}, "from_the_gas": {"about": "Of an ideal gas that is trapped at every collision, and then either leaves or takes this step, on 15 sites a nm².", "collisions_per_site_and_s_at_10_Pa": [4700.0, 4200.0, 3900.0], "log10_chance_per_collision": {"rev-vdW-DF2": [0.0, 0.0, 0.0], "r²SCAN+rVV10": [0.0, 0.0, 0.0], "optB88-vdW": [0.0, 0.0, 0.0], "RPBE": [0.0, 0.0, 0.0], "range": [0.0, 0.0, 0.0], "range_without_RPBE": [0.0, 0.0, 0.0]}}}, "in_rev-vdW-DF2": {"apart": {"AlFI2*": "Al to 2 Al and 2 Ni; F to 1 Al; I to 2 Al and 2 Ni", "AlFI*": "Al to 2 Al and 2 Ni; F to 1 Al", "I*": "I to 2 Al and 2 Ni"}, "along_the_path": {"before": {"eV_against_the_top_on_the_structures_mesh": -0.13, "parting_Al1–I3_Å": 3.38, "bonded": "Al to 2 Al and 2 Ni; F to 1 Al; I to 2 Al and 2 Ni"}, "top": {"eV_against_the_top_on_the_structures_mesh": 0.0, "parting_Al1–I3_Å": 4.0, "bonded": "Al to 2 Al and 2 Ni; F to 1 Al; I to 1 Al and 1 Ni"}, "after": {"eV_against_the_top_on_the_structures_mesh": -0.04, "parting_Al1–I3_Å": 4.7, "bonded": "Al to 2 Al and 2 Ni; F to 1 Al; I to 2 Al and 1 Ni"}}, "at_the_top": {"bonds_to_the_slab_Å": {"Al1–Ni(s)": [2.37, 2.5], "Al1–Al(s)": [2.74, 2.87], "F2–Al(s)": [1.95], "I3–Ni(s)": [2.65], "I3–Al(s)": [2.78]}, "own_bonds_Å": {"Al1–F2": 1.8, "Al1–I4": 2.49}, "bader_charge_e": -0.32, "bader_charges_e": {"Al1": 1.79, "F2": -0.96, "I3": -0.46, "I4": -0.69}, "work_function_eV": {"clean": 4.89, "with_it": 5.09}, "d_band_centre_of_the_bonded_atoms_when_clean_eV": -1.53, "largest_move_of_a_slab_atom_Å": 0.21, "wavenumbers_cm-1": "20i 21 25 49 87 103 113 142 177 267 413 535", "structure_Å": "Al1 0.00 0.00 1.84; F2 1.37 -1.15 2.06; I3 -1.60 -3.63 2.33; I4 -0.89 0.75 4.04; Al(s) -1.87 1.10 -0.04; Al(s) 1.66 -1.37 0.14; Ni(s) 0.67 1.06 -0.17; Ni(s) -0.91 -1.16 -0.18; Al(s) -0.08 -3.66 0.00; Ni(s) -2.66 -3.64 -0.10"}}, "notes": ["No barrier was sought between the gas and its adsorbed state."], "doubts": ["Some of these results are doubtful; see the notes after them."], "notes_on_the_results": {"doubts": ["AlFI2* is 0.17 eV higher in rev-vdW-DF2 in the lowest pose found with no bond past the usual limit."]}, "run_times": ["a search for a fragment's poses with the learned potential PET-MAD (68 atoms): 553 s on 16 vCPUs (AMD EPYC).", "a search for a step's saddles with the learned potential PET-MAD (68 atoms): 1,057 s on 16 vCPUs (AMD EPYC).", "rev-vdW-DF2 search for a saddle and its ends in our DFT code, with the learned potential PET-MAD choosing the steps, 6 runs (68 atoms): 236 to 1,293 s each on 16 vCPUs (AMD EPYC).", "rev-vdW-DF2 relaxation of a slab in our DFT code (64 atoms): 23 s on 16 vCPUs (AMD EPYC).", "rev-vdW-DF2 single point on a slab in our DFT code, with a search for lower electronic states, 3 runs (64 to 68 atoms): 11 to 200 s each on 16 vCPUs (AMD EPYC).", "r²SCAN+rVV10 single point on a slab in our DFT code, with a search for lower electronic states, 2 runs (64 to 68 atoms): 71 to 128 s each on 16 vCPUs (AMD EPYC).", "optB88-vdW single point on a slab in our DFT code, with a search for lower electronic states, 2 runs (64 to 68 atoms): 18 to 35 s each on 16 vCPUs (AMD EPYC).", "RPBE single point on a slab in our DFT code, with a search for lower electronic states, 2 runs (64 to 68 atoms): 17 to 47 s each on 16 vCPUs (AMD EPYC).", "searches for saddles and their ends with a learned potential, and not DFT (68 atoms): 16 s on one shared H100.", "rev-vdW-DF2 force constants of an adsorbate by finite differences in our DFT code (68 atoms): 243 s on 16 vCPUs (AMD EPYC)."]}